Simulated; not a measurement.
{"formula": "Ba2Zn2O2TeSe", "space_group": "P3m1", "property": "Bader charges", "method": {"name": "r²SCAN, with Bader's analysis of the density", "program": "our DFT code", "known_error": "In our tests on over 100 crystals, our DFT code's and VASP's mean charges of an element differed by 0.01 e in the median, and by about 0.3 e at most, in perchlorates, where our DFT code's match a calculation with all the electrons."}, "notes": ["Sites are numbered by element in the order of the structure's list, and are given only where an element's atoms differ by 0.05 e or more.", "A Bader charge is not an oxidation state: in a salt it's usually smaller, and in an alloy it also counts how the atoms share the space.", "Our own script averages the atoms' charges, and gives any maximum of the density on a bond between two like atoms of a non-metal or metalloid to those atoms.", "The values leave out spin–orbit coupling.", "The remaining notes are on the crystal's structure and ground state.", "The gap of an oxide of Zn, Cd, In or tetravalent Sn in r²SCAN is often half the real one.", "With spin–orbit coupling a gap in r²SCAN is usually too narrow, so it needn't be nearer the real one than the gap without."], "structure": {"cell": {"a": 4.248, "c": 12.517}, "sites": [["Ba", "1a", 0, 0, 0], ["Ba", "1b", "1/3", "2/3", 0.4819], ["Zn", "1c", "2/3", "1/3", 0.2711], ["Zn", "1c", "2/3", "1/3", 0.7892], ["O", "1c", "2/3", "1/3", 0.4217], ["O", "1c", "2/3", "1/3", 0.9403], ["Te", "1a", 0, 0, 0.7044], ["Se", "1b", "1/3", "2/3", 0.2038]], "relaxed_in": "r²SCAN", "starting_structure": "a calculated one from the Open Quantum Materials Database"}, "values": {"mean_charges_e": {"Ba": 1.51, "Zn": 0.86, "O": -1.38, "Te": -0.91, "Se": -1.07}, "charges_of_unlike_sites_e": {"Zn1": 0.93, "Zn2": 0.78}, "mean_basin_volumes_Å3": {"Ba": 26.9, "Zn": 15.1, "O": 17.9, "Te": 41.2, "Se": 34.8}}, "ground_state": {"method": "r²SCAN", "program": "our DFT code", "energy_above_hull_meV_per_atom": 43, "magnetic_order": "none"}, "run_times": {"this_property": ["Our DFT code, r²SCAN single point with Bader charges (8 atoms, 225 k-points): 31 s on 4 vCPUs (AMD EPYC)."]}}